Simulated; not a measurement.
{"formula": "Cs2ZrI6", "space_group": "Fm-3m", "property": "Bader charges", "method": {"name": "r²SCAN+rVV10, with Bader's analysis of the density", "program": "our DFT code", "known_error": "In our tests on over 100 crystals, our DFT code's and VASP's mean charges of an element differed by 0.01 e in the median, and by about 0.3 e at most, in perchlorates, where our DFT code's match a calculation with all the electrons."}, "notes": ["A Bader charge is not an oxidation state: in a salt it's usually smaller, and in an alloy it also counts how the atoms share the space.", "Our own script averages the atoms' charges, and gives any maximum of the density on a bond between two like atoms of a non-metal or metalloid to those atoms.", "The values leave out spin–orbit coupling.", "The remaining notes are on the crystal's structure and ground state.", "The gap of a halide in r²SCAN+rVV10 is typically 25 to 35% too narrow, by our tests.", "With spin–orbit coupling a gap in r²SCAN+rVV10 is usually too narrow, so it needn't be nearer the real one than the gap without."], "structure": {"cell": {"a": 11.603}, "sites": [["Cs", "8c", 0.25, 0.25, 0.25], ["Zr", "4a", 0, 0, 0], ["I", "24e", 0.2469, 0, 0]], "relaxed_in": "r²SCAN+rVV10", "starting_structure": "a calculated one from the Materials Project"}, "values": {"mean_charges_e": {"Cs": 0.84, "Zr": 2.05, "I": -0.62}, "mean_basin_volumes_Å3": {"Cs": 40.2, "Zr": 14.1, "I": 49.3}}, "ground_state": {"method": "r²SCAN+rVV10", "program": "our DFT code", "energy_above_hull_meV_per_atom": 0, "magnetic_order": "none"}, "run_times": {"this_property": ["Our DFT code, r²SCAN+rVV10 single point with Bader charges (9 atoms, 5×5×5 k-mesh): 26 s on 4 vCPUs (Intel Xeon)."]}}